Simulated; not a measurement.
{"formula": "ZrTi6Sn4", "space_group": "R-3m", "property": "magnetic moments under pressure", "method": {"name": "r²SCAN, from cells of slightly less and more volume with the shape and atoms relaxed, at 0 K", "program": "dft", "known_error": "In our tests of r²SCAN on three strongly magnetic metals, the net moment's fall with pressure was within 12% of the measured one in two of them, but three times too small in YFe₂, and in 29 crystals whose d ln m/d ln V was 1 or more, another meta-GGA found no magnetic order in half, and typically differed by a factor of two in the rest."}, "notes": ["The values leave out spin–orbit coupling.", "The remaining notes are on the crystal's structure and ground state.", "r²SCAN can give a metal moments that are too large, or that the real one lacks, and can choose the wrong order."], "values": {"log_moment_slope_with_log_volume": 2.52, "hydrostatic_bulk_modulus_GPa": 108}, "structure": {"cell": {"a": 5.737, "c": 22.578}, "sites": [["Zr", "3a", 0, 0, 0], ["Ti", "18h", 0.1621, 0.8379, 0.4391], ["Sn", "6c", 0, 0, 0.1261], ["Sn", "6c", 0, 0, 0.332]], "relaxed_in": "r²SCAN", "starting_structure": "a calculated one from the Open Quantum Materials Database"}, "ground_state": {"method": "r²SCAN", "program": "dft", "energy_above_hull_meV_per_atom": 0, "magnetic_order": "antiferromagnetic"}, "notes_on_the_results": {"notes": ["With 2% less and more volume (steps of 0.02 in ln V), and the shape and atoms relaxed, in the same magnetic order, the pressure changes by +2.27 and −2.05 GPa, which is a bulk modulus of 108 GPa. Each 1% of volume changes a by 0.38% and c by 0.25%.", "The integral of the spin density's size, which is 0.55 μB per atom, changes by −4.58% when squeezed and by +5.50% when stretched, so d ln m/d ln V is 2.52."]}, "run_times": {"this_property": ["r²SCAN relaxation in a fixed cell, 7 runs (22 atoms, 338 k-points, spin-polarised): from 72 s (2 steps) to 2.0 min (4 steps) on 16 vCPUs (AMD EPYC), summing to 12 min."]}}